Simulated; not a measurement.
{"formula": "K2AuSb", "space_group": "Cmcm", "property": "infrared spectrum", "method": {"name": "r²SCAN+rVV10, from the harmonic vibrations at Γ and the Born charges, with the response to a field in r²SCAN", "program": "dft", "known_error": "In our tests of r²SCAN on 200 measured infrared and Raman lines of 41 crystals, half of the frequencies were within 1.6% and nine in ten within 7%, soft ones worst, but no intensity was compared with a measurement."}, "notes": ["By symmetry, the optical modes are 3Ag + 3B1g + B2g + 2B3g, seen in Raman spectra alone; 3B1u + 4B2u + 3B3u, seen in infrared spectra alone; and 2Au, seen in neither.", "Only a few kinds of bond are examined in naming a mode's motion, so it may also stretch others.", "The lines are at their harmonic, transverse frequencies. Stability away from Γ wasn't calculated. Intensities are areas, averaged over directions and for a mole of the formula as it's written. A relative one has the largest as 100, and is null where symmetry forbids the line. Brackets give the direction of the field that is absorbed. Only the main shares of the kinetic energy are given.", "The values leave out spin–orbit coupling.", "The remaining notes are on the crystal's structure and ground state.", "Without spin–orbit coupling, a narrow gap in r²SCAN+rVV10 of a compound of Sb, Te, Hg or Tl can be too wide as well as too narrow."], "caution": "Some of these results are doubtful; see the notes after them.", "structure": {"cell": {"a": 10.383, "b": 7.841, "c": 6.458}, "sites": [["K", "8g", 0.1701, 0.3329, 0.25], ["Au", "4a", 0, 0, 0], ["Sb", "4c", 0, 0.7308, 0.25]], "relaxed_in": "r²SCAN+rVV10", "starting_structure": "a calculated one from the Materials Project"}, "values": {"infrared_active_lines": 10, "strongest_line_cm-1": 157, "its_intensity_km_per_mol": 72.1, "total_intensity_km_per_mol": 336, "highest_polar_longitudinal_frequency_cm-1": 191, "lines": [{"frequency_cm-1": 36, "symmetry": "B2u (∥ b)", "relative_intensity": 11, "raman_active": false, "kinetic_energy": "Au 83%, Sb 15%"}, {"frequency_cm-1": 36, "symmetry": "Au", "relative_intensity": null, "raman_active": false, "kinetic_energy": "Au 98%"}, {"frequency_cm-1": 55, "symmetry": "B1g", "relative_intensity": null, "raman_active": true, "kinetic_energy": "Sb 68%, K 32%"}, {"frequency_cm-1": 55, "symmetry": "B1u (∥ c)", "relative_intensity": 0, "raman_active": false, "kinetic_energy": "Au 81%, Sb 18%"}, {"frequency_cm-1": 56, "symmetry": "B3u (∥ a)", "relative_intensity": 16, "raman_active": false, "kinetic_energy": "Au 50%, Sb 26%, K 24%"}, {"frequency_cm-1": 78, "symmetry": "B1u (∥ c)", "relative_intensity": 66, "raman_active": false, "kinetic_energy": "K 78%, Au 18%"}, {"frequency_cm-1": 84, "symmetry": "Au", "relative_intensity": null, "raman_active": false, "kinetic_energy": "K 98%"}, {"frequency_cm-1": 84, "symmetry": "B1g", "relative_intensity": null, "raman_active": true, "kinetic_energy": "K 89%"}, {"frequency_cm-1": 85, "symmetry": "Ag", "relative_intensity": null, "raman_active": true, "kinetic_energy": "K 99%"}, {"frequency_cm-1": 85, "symmetry": "B2u (∥ b)", "relative_intensity": 99, "raman_active": false, "kinetic_energy": "K 81%, Au 15%"}, {"frequency_cm-1": 98, "symmetry": "B2g", "relative_intensity": null, "raman_active": true, "kinetic_energy": "K 100%"}, {"frequency_cm-1": 104, "symmetry": "B3u (∥ a)", "relative_intensity": 37, "raman_active": false, "kinetic_energy": "K 90%"}, {"frequency_cm-1": 109, "symmetry": "B3g", "relative_intensity": null, "raman_active": true, "kinetic_energy": "Sb 56%, K 44%"}, {"frequency_cm-1": 128, "symmetry": "B2u (∥ b)", "relative_intensity": 2, "raman_active": false, "kinetic_energy": "K 92%"}, {"frequency_cm-1": 128, "symmetry": "B1g", "relative_intensity": null, "raman_active": true, "kinetic_energy": "K 80%, Sb 20%"}, {"frequency_cm-1": 131, "symmetry": "Ag", "relative_intensity": null, "raman_active": true, "kinetic_energy": "K 69%, Sb 31%"}, {"frequency_cm-1": 132, "symmetry": "B3u (∥ a)", "relative_intensity": 63, "raman_active": false, "kinetic_energy": "K 66%, Sb 34%"}, {"frequency_cm-1": 136, "symmetry": "B3g", "relative_intensity": null, "raman_active": true, "kinetic_energy": "K 56%, Sb 44%"}, {"frequency_cm-1": 157, "symmetry": "B1u (∥ c)", "relative_intensity": 100, "raman_active": false, "kinetic_energy": "Au 51%, Sb 47%", "motion": "stretches Au–Sb"}, {"frequency_cm-1": 162, "symmetry": "Ag", "relative_intensity": null, "raman_active": true, "kinetic_energy": "Sb 68%, K 32%", "motion": "stretches Au–Sb"}, {"frequency_cm-1": 183, "symmetry": "B2u (∥ b)", "relative_intensity": 73, "raman_active": false, "kinetic_energy": "Sb 50%, Au 45%", "motion": "stretches Au–Sb"}]}, "ground_state": {"method": "r²SCAN+rVV10", "program": "dft", "energy_above_hull_meV_per_atom": 0, "magnetic_order": "none"}, "notes_on_the_results": {"notes": ["The second strongest line, at 85 cm⁻¹, is 99% as strong as the strongest, so a small error could make them change places.", "The Born charges, as means over directions and each element's atoms, are 1.09 for K, 0.03 for Au and −2.21 for Sb. A line's dipole needn't follow from the mean Born charges, since their principal values run from −0.92 to 1.83 for Au and from −2.83 to −1.34 for Sb."]}, "run_times": {"this_property": ["r²SCAN+rVV10 finite-difference Γ-point phonons with their ground state (8 atoms, 105 k-points): 61 s on 16 vCPUs (AMD EPYC).", "r²SCAN DFPT permittivity and Born charges with their ground state (8 atoms, 105 k-points, further k-points of its own for the field's response): 35 s on 16 vCPUs (Intel Xeon).", "Together these used 26 vCPU-minutes."]}}